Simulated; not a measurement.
{"material": "amorphous Al₇₆B₁₈Si₆ oxide", "nominal_atomic_percent": {"Al": 30.04, "B": 7.11, "O": 60.47, "Si": 2.37}, "how_its_cells_were_made": "The learned potential PET-MAD-S 1.6 cooled 6 melts of about 99 atoms (starting temperature 3200 to 3700 K) at 87 to 100 K/ps, with its pressure corrected to DFT's, to 45% of their starting temperature, and then to 300 K in a few ps. VASP, in r²SCAN+rVV10 without spin, then relaxed each glass's atoms and volume at 0 K. Springs kept the hot anions from pairing. So fast a quench leaves more disorder than a real glass has, and the composition may really crystallise or unmix.", "cell": "Number 2 of 6. One cell's values scatter about the glass's.", "atoms_in_the_cell": {"Al": 29, "B": 7, "O": 60, "Si": 3}, "structure": {"method": "A learned potential's quench, last relaxed in r²SCAN+rVV10 by our DFT code.", "cubic_cell_side_angstrom": 10.212, "positions_angstrom": {"Al": [[4.23, 7.9, 7.31], [7.01, 7.78, 9.03], [3.79, 1.92, 4.66], [3.7, 4.14, 8.76], [10.0, 8.91, 9.85], [7.52, 5.67, 5.47], [4.73, 6.68, 0.18], [3.32, 9.09, 4.71], [6.48, 4.92, 8.45], [3.46, 6.26, 3.1], [2.09, 8.17, 1.9], [1.72, 2.61, 3.0], [2.01, 2.22, 0.33], [9.89, 0.11, 2.43], [3.83, 0.29, 2.03], [6.88, 1.95, 1.72], [9.04, 1.74, 0.01], [0.57, 1.04, 8.41], [0.29, 8.46, 4.39], [6.32, 5.26, 2.46], [1.26, 8.26, 7.03], [3.26, 1.01, 7.67], [4.41, 2.99, 1.68], [5.53, 2.08, 6.76], [5.0, 4.76, 5.55], [7.76, 0.5, 7.32], [2.7, 9.18, 9.64], [1.33, 5.12, 0.82], [9.36, 3.1, 2.98]], "B": [[8.5, 2.41, 5.43], [2.82, 5.72, 6.07], [7.67, 9.65, 3.32], [1.01, 1.93, 5.8], [6.63, 1.93, 9.08], [8.51, 8.14, 6.63], [2.15, 6.47, 8.94]], "O": [[4.2, 0.9, 6.16], [9.63, 0.14, 0.67], [2.39, 1.28, 1.77], [8.12, 8.71, 7.82], [8.99, 1.06, 8.43], [2.19, 6.31, 1.82], [2.41, 0.83, 9.33], [3.5, 9.1, 1.05], [5.15, 1.35, 1.64], [5.78, 7.44, 7.82], [1.38, 3.53, 1.48], [3.82, 0.31, 3.79], [7.07, 9.97, 5.89], [0.15, 1.66, 3.02], [2.21, 5.15, 9.39], [6.29, 5.45, 4.23], [0.95, 9.15, 2.83], [8.56, 2.79, 1.44], [5.02, 5.2, 9.39], [7.19, 1.44, 0.01], [7.54, 2.1, 6.37], [3.29, 7.25, 9.32], [6.45, 4.99, 6.69], [4.82, 8.45, 5.58], [4.13, 2.59, 7.93], [6.21, 0.98, 8.14], [6.57, 8.87, 3.64], [7.67, 0.57, 2.59], [6.66, 3.21, 8.73], [9.85, 2.03, 5.76], [3.36, 9.35, 7.93], [7.7, 5.96, 9.17], [3.73, 4.99, 6.96], [4.76, 5.97, 1.9], [8.17, 2.97, 4.25], [3.5, 3.08, 3.19], [0.61, 9.45, 8.31], [1.54, 5.15, 5.9], [5.08, 3.03, 5.31], [7.51, 7.51, 5.76], [9.77, 8.16, 6.17], [2.82, 7.15, 6.48], [8.64, 7.87, 0.02], [0.41, 4.15, 3.68], [1.3, 8.43, 0.32], [6.06, 3.59, 1.97], [3.2, 7.95, 3.38], [1.55, 1.52, 7.02], [1.67, 9.16, 5.45], [0.5, 6.77, 4.07], [0.45, 2.31, 9.65], [1.12, 6.97, 8.28], [3.64, 5.59, 4.72], [1.94, 2.14, 4.82], [8.96, 9.29, 3.72], [9.14, 5.26, 5.58], [9.97, 5.61, 0.43], [3.54, 3.19, 0.15], [5.96, 7.86, 0.18], [7.71, 5.91, 1.7]], "Si": [[8.54, 6.26, 0.38], [0.35, 5.35, 4.81], [6.38, 8.71, 5.24]]}}, "density": {"method": "The volume that VASP's r²SCAN+rVV10 gave after the learned potential's quench.", "known_error": "It was 4% from the measured density (root mean square) in 45 oxide glasses and dense films.", "g_per_cm3": 2.97}, "thermal_conductivity": {"method": "Calculated by the harmonic theory of Allen and Feldman, in r²SCAN+rVV10 without spin, by our plane-wave PAW DFT code. That relaxed the cell's atoms again at its volume, to 0.003 eV/Å, and found its force constants by perturbation theory, at 500 eV and Γ. They were interpolated to 4×4×4 wavevectors, with the long-ranged forces of the Born charges. A mode's diffusivity sums its couplings to the others by the heat flux, and we gave that sum's delta function a Gaussian's standard deviation of 1.6 meV, which is four spacings of the lower half of the modes. The modes have Bose–Einstein statistics, and the structure is frozen at every temperature. Anharmonicity, the long free paths of sound waves, any electrons' heat and a film's interfaces are left out.", "known_error": "It usually reads low, and it failed its check on films. For about 55 bulk oxide glasses at room temperature, it gave a median 0.8 of the measured value, and 0.65 to 1.1 for eight in ten. About a quarter of those were measured as diffusivities, which we multiplied by our own heat capacities. For 19 oxide and nitride films the median was 0.8 too, but that range was 0.5 to 1.6, and it predicted the changes between one laboratory's films no better than assuming none. In–Zn and In–Ga–Zn oxides read 0.45 to 0.75, and no oxide of Hf or Zr could be checked. Other temperatures are nearly unchecked, and the cold values can be much lower still, as Si₃N₄'s was at 100 K.", "at_300_k_w_per_m_k": 1.31, "along_x_y_and_z_at_300_k_w_per_m_k": [1.42, 1.09, 1.43], "by_temperature_w_per_m_k": {"100 K": 0.504, "150 K": 0.794, "200 K": 1.02, "250 K": 1.19, "300 K": 1.31, "400 K": 1.47, "500 K": 1.57, "600 K": 1.62}}, "dielectric_response": {"method": "Perturbation theory in r²SCAN+rVV10 by our DFT code, on a shifted 2×2×2 mesh, with the ions' part from the harmonic modes at Γ. One soft mode can dominate that part in a cell.", "known_error": "These weren't themselves checked against measurements. In 356 oxide cells both constants were a median 2% above those of a method in VASP, whose static constant erred by about 25% against measured oxides. That one was 1.6 to 1.8 times too high for five of nine films with much La or Zr, and only 0.4 to 0.6 of the four highest measured constants, those of Nb₂O₅, SrTa₂O₆, LaLuO₃ and a bismuth borate.", "electronic_dielectric_constant": 2.7, "static_dielectric_constant": 8.06, "mean_born_charges_e": {"Al": 2.79, "B": 2.29, "O": -1.78, "Si": 3.23}}, "run_times": ["r²SCAN+rVV10 relaxation, perturbation theory with a field and Allen–Feldman sums in our DFT code (99 atoms): 340 s on 16 vCPUs (Intel Xeon)."]}